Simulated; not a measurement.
{"formula": "Y2Pd5Ga3", "space_group": "Cmc2_1", "property": "relaxed structure and formation energy", "method": {"name": "r²SCAN", "program": "dft", "known_error": "On alloys and other crystals with few anions or none in our tests, it missed measured formation enthalpies by 0.05 eV per atom and volumes by 1.5% on average. Its competing phases and elements may have used any of our builds. Put on one zero, their energies agreed within 0.13 meV per atom in nine of ten, but about one magnetic run in fifty ended in another state."}, "notes": ["A learned potential took the relaxation's first steps, and DFT finished it. No distortion of lower symmetry was looked for, except any that an order of spins or orbitals brings, so the crystal may be unstable against one.", "The hull is built from a list of measured and predicted phases of these elements, in the same method. Most of those were relaxed by a learned potential and then loosely by DFT, which in a few left the potential's cell as it was.", "In our tests the cohesive energies of 22 transition metals missed by 0.4 eV per atom on average, and a compound carries its elements' errors in proportion.", "The states at the Fermi level are averaged over about 0.1 eV.", "A label such as Y1 counts that element's sites, in the structure's order.", "The formation energy is relative to hcp Y (ferromagnetic in r²SCAN, unlike the real metal; the moments lower that metal by about 40 meV per Y atom), fcc Pd (ferromagnetic in r²SCAN, unlike the real metal; the moments lower that metal by about 10 meV per Pd atom) and α-Ga.", "Our list of phases has no other structure of this formula, so none was compared."], "structure": {"cell": {"a": 4.154, "b": 24.827, "c": 6.746}, "sites": [["Y", "4a", 0, 0.0263, 0], ["Y", "4a", 0, 0.3243, 0.0467], ["Pd", "4a", 0, 0.0975, 0.6244], ["Pd", "4a", 0, 0.1964, 0.87], ["Pd", "4a", 0, 0.2268, 0.2944], ["Pd", "4a", 0, 0.3814, 0.4574], ["Pd", "4a", 0, 0.4417, 0.8176], ["Ga", "4a", 0, 0.1265, 0.2273], ["Ga", "4a", 0, 0.2829, 0.5961], ["Ga", "4a", 0, 0.4563, 0.1904]], "relaxed_in": "r²SCAN", "before_relaxation": {"source": "a calculated one from the Alexandria database", "space_group": "Cmc2_1", "cell": {"a": 4.206, "b": 24.977, "c": 6.782}, "sites": [["Y", "4a", 0, 0.0261, 0], ["Y", "4a", 0, 0.3242, 0.0458], ["Pd", "4a", 0, 0.0971, 0.6249], ["Pd", "4a", 0, 0.1963, 0.8663], ["Pd", "4a", 0, 0.2265, 0.2942], ["Pd", "4a", 0, 0.3816, 0.4561], ["Pd", "4a", 0, 0.4416, 0.8166], ["Ga", "4a", 0, 0.1262, 0.2279], ["Ga", "4a", 0, 0.2829, 0.5957], ["Ga", "4a", 0, 0.4569, 0.1912]]}}, "values": {"formation_energy_eV_per_atom": -0.843, "energy_above_hull_meV_per_atom": 37, "cohesive_energy_eV_per_atom": 4.57, "band_gap_eV": 0.0, "states_at_fermi_level_per_eV_per_atom": 0.4, "unenhanced_sommerfeld_coefficient_mJ_per_K2_per_mol_of_atoms": 0.95, "density_g_per_cm3": 8.77, "volume_Å3_per_atom": 17.39, "magnetic_order": "none", "dimensions_of_bonding": 3, "is_polar": true, "nearest_neighbours_Å": {"Pd–Ga": 2.47, "Y–Pd": 2.89, "Y–Ga": 2.92}, "neighbours": {"Y1": "5 Ga (1 at 2.92, 2 at 2.98 and 2 at 3.00 Å), 8 Pd at 3.09 to 3.20 Å and 2 Y at 3.62 Å", "Y2": "10 Pd at 2.89 to 3.39 Å and 6 Ga at 3.21 to 3.42 Å", "Pd1": "3 Ga (2 at 2.51 and 1 at 2.77 Å), 4 Y (2 at 2.89, 1 at 3.09 and 1 at 3.19 Å) and 5 Pd (1 at 2.96, 2 at 3.09 and 2 at 3.10 Å) [distorted cuboctahedron]", "Pd2": "4 Ga (2 at 2.63, 1 at 2.83 and 1 at 2.97 Å), 6 Pd (2 at 2.86, 2 at 2.90 and 2 at 2.96 Å) and 3 Y (2 at 3.06 and 1 at 3.39 Å)", "Pd3": "4 Ga (1 at 2.47, 2 at 2.48 and 1 at 2.53 Å), 3 Pd (2 at 2.86 and 1 at 2.96 Å) and 3 Y (1 at 2.94 and 2 at 2.97 Å)", "Pd4": "4 Ga (1 at 2.59, 1 at 2.62 and 2 at 2.77 Å), 5 Pd (1 at 2.85, 2 at 2.90 and 2 at 3.10 Å) and 3 Y at 3.11 Å [cuboctahedron]", "Pd5": "4 Ga (1 at 2.54, 1 at 2.67 and 2 at 2.75 Å), 3 Pd (1 at 2.85 and 2 at 3.09 Å) and 5 Y (2 at 3.09, 2 at 3.20 and 1 at 3.30 Å) [distorted cuboctahedron]", "Ga1": "7 Pd at 2.53 to 2.97 Å, 3 Y (1 at 2.92 and 2 at 3.23 Å) and 2 Ga at 3.19 Å [distorted cuboctahedron]", "Ga2": "7 Pd at 2.47 to 2.83 Å, 2 Ga at 3.19 Å and 1 Y at 3.21 Å", "Ga3": "5 Pd at 2.51 to 2.67 Å and 4 Y (2 at 2.98 and 2 at 3.00 Å)"}, "lowest_mixture_of_other_formulas": [{"formula": "YPd3Ga2", "space_group": "P6_3/mmc", "share_of_atoms": 0.6, "formation_energy_eV_per_atom": -0.853, "structure_is_from": "Alexandria"}, {"formula": "YPd2Ga", "space_group": "Pnma", "share_of_atoms": 0.4, "formation_energy_eV_per_atom": -0.921, "structure_is_from": "the Materials Project"}], "energy_above_that_mixture_meV_per_atom": 37}, "notes_on_the_results": {"notes": ["The relaxed crystal is itself among the listed phases, one from Alexandria.", "No lower state came from starting with parallel or opposed spins."]}, "run_times": {"relaxation_and_ground_state": ["The learned potential PET-MAD, first guess at the structure, which DFT may not use (20 atoms): 13 s on 4 vCPUs (Intel Xeon).", "r²SCAN single point (20 atoms, 36 k-points, spin-polarised): 3 s on one H100 GPU.", "r²SCAN single point, 5 runs: from 34 s (20 atoms, 336 k-points) to 3.2 min (40 atoms, 96 k-points, spin-polarised, light settings) on 16 vCPUs (AMD EPYC), summing to 6.2 min.", "r²SCAN single point, 6 runs (20 atoms, light settings): from 29 s (120 k-points) to 2.3 min (120 k-points, spin-polarised) on 4 vCPUs, summing to 8.9 min.", "r²SCAN relaxation, 2 runs (20 atoms): 36 s (120 k-points, 6 steps) and 64 s (336 k-points, 4 steps) on 16 vCPUs (AMD EPYC).", "r²SCAN single point with band energies (20 atoms, 120 k-points, bands at 125 k-points): 53 s on 16 vCPUs (AMD EPYC).", "Together these used 2.9 vCPU-hours and 3 s of an H100."]}}